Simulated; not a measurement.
{"formula": "K2BaUI8", "space_group": "P2/m", "property": "electric field gradients and quadrupole couplings", "method": {"name": "r²SCAN+U (U = 1 eV on uranium)", "program": "dft", "known_error": "In our tests on 74 crystals, none a known magnet or with a U, 83 quadrupole couplings lay typically 10% from the measured ones, but small ones can be far off, and in four salts with nearly degenerate d orbitals Fe's Mössbauer splittings were mostly 1.6 to 3 times too large."}, "notes": ["The gradients are for atoms at rest. Vzz is the tensor's principal value of largest size. A coupling is the size of eQVzz/h, for the isotope's tabulated quadrupole moment Q (Stone, IAEA, INDC(NDS)-0833, 2021). A site's number counts its element's sites in the structure's order.", "Spin–orbit coupling is left out, which can move the gradients at and beside U and I. In our tests it moved some heavy elements' by next to nothing, and Bi's in Bi₂Se₃ by over half.", "The gradients are those of the magnetic state, whose order, uneven filling of the orbitals or slight distortion can give a site a gradient or an asymmetry that the structure's symmetry forbids. Where it makes a site's atoms differ, the largest is given. An NQR line leaves out the hyperfine field of that order, which would split it.", "The remaining notes are on the crystal's structure and ground state.", "The ground state's moments on uranium are the spins alone, without the orbital moments that spin–orbit coupling brings. The real moments on uranium, and their order, may be quite different, or they may vanish.", "In our tests on UO₂, CeO₂ and CeF₃, the gap in r²SCAN+U was about 1 to 3 eV too narrow (against the measured gaps in Chen and Kaltsoyannis, J. Phys. Chem. C 126, 11426, 2022; Lukens et al., Chemical Science, 2023; and Itoh et al., Journal of Luminescence, 2009).", "r²SCAN+U can choose the wrong magnetic order, or give one to a crystal that really has none."], "caution": "Some of these results are doubtful; see the notes after them.", "values": {"sites": {"K": {"Vzz_1e21_V_per_m2": 1.22, "asymmetry": 0.19, "isotope": "39K", "quadrupole_coupling_size_MHz": 1.78, "highest_NQR_line_MHz": 0.895}, "Ba": {"Vzz_1e21_V_per_m2": -12.5, "asymmetry": 0.59, "isotope": "137Ba", "quadrupole_coupling_size_MHz": 71.4, "highest_NQR_line_MHz": 37.7}, "U": {"Vzz_1e21_V_per_m2": null}, "I1": {"Vzz_1e21_V_per_m2": 5.02, "asymmetry": 0.79, "Vzz_axis": "towards a neighbouring Ba", "isotope": "127I", "quadrupole_coupling_size_MHz": 83.6, "highest_NQR_line_MHz": 22.9}, "I2": {"Vzz_1e21_V_per_m2": 19.3, "asymmetry": 0.12, "Vzz_axis": "towards a neighbouring U", "isotope": "127I", "quadrupole_coupling_size_MHz": 320, "highest_NQR_line_MHz": 95.8}, "I3": {"Vzz_1e21_V_per_m2": 15.8, "asymmetry": 0.85, "Vzz_axis": "towards a neighbouring U", "isotope": "127I", "quadrupole_coupling_size_MHz": 263, "highest_NQR_line_MHz": 71.4}}}, "structure": {"cell": {"a": 7.432, "b": 10.066, "c": 8.285, "beta": 91.02}, "sites": [["K", "2i", 0, 0.2536, 0], ["Ba", "1g", 0.5, 0, 0.5], ["U", "1h", 0.5, 0.5, 0.5], ["I", "2m", 0.2337, 0, 0.1743], ["I", "2n", 0.2775, 0.5, 0.1902], ["I", "4o", 0.2606, 0.2851, 0.6358]], "relaxed_in": "r²SCAN+U (U = 1 eV on uranium)", "starting_structure": "a calculated one from the Alexandria database"}, "ground_state": {"method": "r²SCAN+U", "program": "dft", "energy_above_hull_meV_per_atom": 76, "magnetic_order": "ferromagnetic", "kind_of_order_is_decided_in_this_method": false}, "notes_on_the_results": {"notes": ["In 10²¹ V/m², Vzz comes out as −13.7 (asymmetry 0.31) at U. That isn't given as a value, since the f shell may be partly filled, and this calculation can't be relied on for which of its orbitals are filled.", "By Löwdin's projections, I1's p orbital along the axis of Vzz holds 1.83 electrons, and the two across it 1.90 each on average; I2's p orbital along the axis of Vzz holds 1.69 electrons, and the two across it 1.85 each on average; I3's p orbital along the axis of Vzz holds 1.67 electrons, and the two across it 1.81 each on average. These counts move charge from anions to cations, so they compare only between sites with like neighbours, and to about 0.03 electron. In our tests an imbalance of under 0.2 electron followed the gradient poorly.", "Where the asymmetry is near 1, Vzz's sign and axis say little.", "The remaining notes are on the crystal's structure and ground state.", "The magnetic order is undecided, since the lowest states are too close to rank with confidence. The spins lie 7.4 Å or more apart and hardly couple, so they would be paramagnetic at all but the lowest temperatures.", "The electrons with a U may settle in several states, and this is the lowest that a search found in this cell."]}, "run_times": {"this_property": ["r²SCAN+U single point with electric field gradients (12 atoms, 72 k-points, spin-polarised): 80 s on 16 vCPUs (Intel Xeon).", "r²SCAN+U single point (12 atoms, 72 k-points, spin-polarised): 2.1 min on 16 vCPUs (Intel Xeon).", "Together these used 55 vCPU-minutes."]}}